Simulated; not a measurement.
{"material": "amorphous TiO₂", "defect": "Os in place of Ti", "method": "These results are calculated by density functional theory, in the hybrid HSE06 unless a key names another functional. The film is modelled by 6 periodic cells, with no surface, which were chosen from 8 for a low energy and a wide gap. First the learned potential PET-MAD-S 1.6 quenched them from the melt at about 50 K/ps, with springs to keep hot anions from pairing. r²SCAN then aged each by keeping whichever of over 100 local disturbances lowered it, and r²SCAN+rVV10 relaxed it to zero stress. Plain r²SCAN then relaxed its atoms once more. Each site is a random Ti atom of a cell. The film only relaxes about the defect, and isn't melted or annealed with it, so an impurity that was there during growth may be bonded otherwise. Our plane-wave PAW DFT code relaxed each charge at fixed volume and spin, first in r²SCAN (500 eV) from distorted starts and from the neighbouring charges' structures, and then in HSE06 (450 eV) from the best of those, at Γ. Spin–orbit coupling and zero-point motion are left out. Charged cells have Kumagai and Oba's correction, and vertical levels that of Gake et al., both in our own code, with the film's dielectric constants from perturbation theory in r²SCAN, at Γ in one to three of its cells.", "known_error": "In our tests, mostly on vacancies, H and main-group guests in oxides and nitrides, a site's thermodynamic level in HSE06 moved by 0.05 eV in VASP at the same structures (root mean square), by 0.2 in a cell four times as large, and by 0.2 with 60% more starts, which moved a mean of six sites by 0.1. Most hardly moved, and a few by 1 eV or more. Those starts moved HSE06's vertical levels by 0.4 eV, and formation energies in both HSE06 and r²SCAN by 0.2, apart from two sites in Si₃N₄. Where we compared them, HSE06's gaps of such cells lay from about 1.5 eV under measured ones (SiO₂ and AlN) to about 1 over (Nb₂O₅), so whether a level near an edge is in a real film's gap isn't settled.", "check_against_measurements": "In HSE06, eleven vertical levels in amorphous oxides were 0.9 eV from measured absorption, photoemission and detrapping energies (root mean square), which misses our bar of 0.6, though an absorption also has the attraction that these leave out. The error in a change was 1.2 eV, against 2.1 for predicting none. HSE06's thermodynamic levels in two silicate glasses failed against redox potentials in melts: under 80% of pairs were in order, and changes were worse than predicting none. A melt compensates each charge and these cells don't, and the errors follow the defect's charge, by about 1 eV for each unit.", "definitions": "A level is the Fermi level at which two relaxed charges are equal in energy, whatever barrier lies between them. A vertical level keeps the atoms of its first charge, and has no attraction between electron and hole. Each method's edges are its own highest filled and lowest empty levels of the same cell with nothing added. They can be tail states, and they and the film's own traps can lie on the miscoordinated atoms that a fast quench leaves. U is the level at which a charge gains an electron less that at which it loses one. It is given only at sites where every carrier is on or beside the defect, and the spin on the Os changes in both steps with no bond between anions made or broken, so its mean needn't be the difference of the mean levels. A carrier counts as spread if under about half of it lies in a sphere of 15 atoms' volume. So small a cell can't hold a shallow, hydrogen-like state. A state with no unpaired electron is spin-restricted. Each method has its own state of each charge, which is the lowest that it found, except that one with a spread carrier has to be 0.7 eV lower to count, and one with a carrier trapped elsewhere 0.5 eV. Charges that weren't tried can be lower, as the film itself can trap further carriers. A bond is any contact within 0.45 Å of the covalent radii's sum that no third atom bridges at over 80°. Formation energies have the Fermi level at the method's own valence edge, and exchange atoms with hcp Os and ω-Ti. They leave out what the glass itself gained, where undoing the defect shows a gain. If the Os held all the change, its formal valence would be the charge plus 4.", "charges_tried": ["+2", "+1", "0", "−1", "−2"], "sites": 6, "levels": [{"charges": "+2/+1", "above_valence_edge_in_hse06_ev": {"mean": 1.82, "standard_deviation": 0.24, "sites": 6}, "below_conduction_edge_in_hse06_ev": {"mean": 2.42, "standard_deviation": 0.23, "sites": 6}, "above_valence_edge_by_site_in_hse06_ev": [2.0, 1.7, 2.15, 1.59, 1.55, 1.93], "above_valence_edge_in_r2scan_ev": {"mean": 1.27, "standard_deviation": 0.2, "sites": 6}}, {"charges": "+1/0", "above_valence_edge_in_hse06_ev": {"mean": 2.68, "standard_deviation": 0.04, "sites": 6}, "below_conduction_edge_in_hse06_ev": {"mean": 1.56, "standard_deviation": 0.05, "sites": 6}, "above_valence_edge_by_site_in_hse06_ev": [2.69, 2.65, 2.69, 2.65, 2.75, 2.65], "above_valence_edge_in_r2scan_ev": {"mean": 2.05, "standard_deviation": 0.05, "sites": 6}}, {"charges": "0/−1", "above_valence_edge_in_hse06_ev": {"mean": 3.28, "standard_deviation": 0.12, "sites": 6}, "below_conduction_edge_in_hse06_ev": {"mean": 0.97, "standard_deviation": 0.14, "sites": 6}, "above_valence_edge_by_site_in_hse06_ev": [3.09, 3.44, 3.18, 3.36, 3.29, 3.29], "above_valence_edge_in_r2scan_ev": {"mean": 2.48, "standard_deviation": 0.11, "sites": 6}}, {"charges": "−1/−2", "above_valence_edge_in_hse06_ev": {"mean": 3.52, "standard_deviation": 0.16, "sites": 6}, "below_conduction_edge_in_hse06_ev": {"mean": 0.72, "standard_deviation": 0.15, "sites": 6}, "above_valence_edge_by_site_in_hse06_ev": [3.47, 3.53, 3.63, 3.54, 3.73, 3.25], "above_valence_edge_in_r2scan_ev": {"mean": 2.66, "standard_deviation": 0.11, "sites": 6}}, {"charges": "0/−2", "above_valence_edge_in_hse06_ev": {"mean": 3.4, "standard_deviation": 0.1, "sites": 6}, "below_conduction_edge_in_hse06_ev": {"mean": 0.84, "standard_deviation": 0.1, "sites": 6}, "above_valence_edge_by_site_in_hse06_ev": [3.28, 3.49, 3.41, 3.45, 3.51, 3.27], "above_valence_edge_in_r2scan_ev": {"mean": 2.57, "standard_deviation": 0.07, "sites": 6}}], "vertical_levels": [{"from_charge": "+2", "to_charge": "+1", "above_valence_edge_in_hse06_ev": {"mean": 2.94, "standard_deviation": 0.27, "sites": 6}, "below_conduction_edge_in_hse06_ev": {"mean": 1.3, "standard_deviation": 0.26, "sites": 6}, "above_valence_edge_by_site_in_hse06_ev": [2.93, 3.24, 3.17, 2.66, 2.6, 3.07]}, {"from_charge": "+1", "to_charge": "+2", "above_valence_edge_in_hse06_ev": {"mean": 0.79, "standard_deviation": 0.2, "sites": 6}, "below_conduction_edge_in_hse06_ev": {"mean": 3.45, "standard_deviation": 0.19, "sites": 6}, "above_valence_edge_by_site_in_hse06_ev": [1.04, 0.66, 1.0, 0.63, 0.59, 0.82]}, {"from_charge": "+1", "to_charge": "0", "above_valence_edge_in_hse06_ev": {"mean": 3.45, "standard_deviation": 0.07, "sites": 6}, "below_conduction_edge_in_hse06_ev": {"mean": 0.8, "standard_deviation": 0.06, "sites": 6}, "above_valence_edge_by_site_in_hse06_ev": [3.53, 3.41, 3.51, 3.38, 3.49, 3.36]}, {"from_charge": "0", "to_charge": "+1", "above_valence_edge_in_hse06_ev": {"mean": 1.77, "standard_deviation": 0.2, "sites": 6}, "below_conduction_edge_in_hse06_ev": {"mean": 2.47, "standard_deviation": 0.22, "sites": 6}, "above_valence_edge_by_site_in_hse06_ev": [1.4, 1.87, 1.68, 1.88, 1.95, 1.85]}, {"from_charge": "0", "to_charge": "−1", "above_valence_edge_in_hse06_ev": {"mean": 3.96, "standard_deviation": 0.07, "sites": 6}, "below_conduction_edge_in_hse06_ev": {"mean": 0.28, "standard_deviation": 0.07, "sites": 6}, "above_valence_edge_by_site_in_hse06_ev": [3.93, 4.04, 3.91, 4.04, 3.98, 3.88]}, {"from_charge": "−1", "to_charge": "0", "above_valence_edge_in_hse06_ev": {"mean": 2.45, "standard_deviation": 0.16, "sites": 6}, "below_conduction_edge_in_hse06_ev": {"mean": 1.79, "standard_deviation": 0.19, "sites": 6}, "above_valence_edge_by_site_in_hse06_ev": [2.23, 2.34, 2.4, 2.63, 2.5, 2.6]}, {"from_charge": "−1", "to_charge": "−2", "above_valence_edge_in_hse06_ev": {"mean": 4.19, "standard_deviation": 0.04, "sites": 3}, "below_conduction_edge_in_hse06_ev": {"mean": 0.06, "standard_deviation": 0.06, "sites": 3}, "above_valence_edge_by_site_in_hse06_ev": [4.15, 4.22, null, null, null, 4.18], "notes_on_hse06": ["At 3 of the 6 sites there is no value, as a carrier lay away from the defect, the orbital nearest the gap wasn't the defect's, the changed state wasn't found on it, or a calculation failed. The mean leaves such sites out."]}, {"from_charge": "−2", "to_charge": "−1", "above_valence_edge_in_hse06_ev": {"mean": 2.68, "standard_deviation": 0.15, "sites": 6}, "below_conduction_edge_in_hse06_ev": {"mean": 1.56, "standard_deviation": 0.13, "sites": 6}, "above_valence_edge_by_site_in_hse06_ev": [2.81, 2.67, 2.79, 2.47, 2.81, 2.55]}], "u_by_charge_in_hse06_ev": {"+1": {"mean": 0.86, "standard_deviation": 0.25, "sites": 6}, "0": {"mean": 0.6, "standard_deviation": 0.14, "sites": 6}, "−1": {"mean": 0.25, "standard_deviation": 0.2, "sites": 6}}, "states_in_hse06": [{"charge": "+2", "sites_by_where_its_carriers_lie": {"on or beside the defect": 6}, "sites_where_it_is_the_lowest_of_the_charges_tried_somewhere_in_the_gap": 6, "sites_by_unpaired_electrons": {"2": 4, "0": 2}, "sites_by_element_with_most_spin": {"Os": 4}, "spin_on_the_added_Os_where_the_state_has_unpaired_electrons": {"mean": 1.24, "standard_deviation": 0.02, "sites": 4}, "bonds_of_the_added_Os": {"O": {"mean_number": 5.8, "mean_length_angstrom": 1.9}}, "formation_energy_in_r2scan_ev": {"mean": 4.53, "standard_deviation": 0.21, "sites": 6}}, {"charge": "+1", "sites_by_where_its_carriers_lie": {"on or beside the defect": 6}, "sites_where_it_is_the_lowest_of_the_charges_tried_somewhere_in_the_gap": 6, "sites_by_unpaired_electrons": {"3": 6}, "sites_by_element_with_most_spin": {"Os": 6}, "spin_on_the_added_Os_where_the_state_has_unpaired_electrons": {"mean": 1.94, "standard_deviation": 0.04, "sites": 6}, "bonds_of_the_added_Os": {"O": {"mean_number": 6.0, "mean_length_angstrom": 1.95}}, "formation_energy_in_r2scan_ev": {"mean": 5.8, "standard_deviation": 0.28, "sites": 6}}, {"charge": "0", "sites_by_where_its_carriers_lie": {"on or beside the defect": 6}, "sites_where_it_is_the_lowest_of_the_charges_tried_somewhere_in_the_gap": 6, "sites_by_unpaired_electrons": {"2": 6}, "sites_by_element_with_most_spin": {"Os": 6}, "spin_on_the_added_Os_where_the_state_has_unpaired_electrons": {"mean": 1.38, "standard_deviation": 0.04, "sites": 6}, "bonds_of_the_added_Os": {"O": {"mean_number": 5.8, "mean_length_angstrom": 1.98}}, "formation_energy_in_r2scan_ev": {"mean": 7.85, "standard_deviation": 0.29, "sites": 6}}, {"charge": "−1", "sites_by_where_its_carriers_lie": {"on or beside the defect": 6}, "sites_where_it_is_the_lowest_of_the_charges_tried_somewhere_in_the_gap": 5, "sites_by_unpaired_electrons": {"1": 6}, "sites_by_element_with_most_spin": {"Os": 6}, "spin_on_the_added_Os_where_the_state_has_unpaired_electrons": {"mean": 0.76, "standard_deviation": 0.02, "sites": 6}, "bonds_of_the_added_Os": {"O": {"mean_number": 5.8, "mean_length_angstrom": 2.02}}, "formation_energy_in_r2scan_ev": {"mean": 10.33, "standard_deviation": 0.2, "sites": 6}}, {"charge": "−2", "sites_by_where_its_carriers_lie": {"on or beside the defect": 6}, "sites_where_it_is_the_lowest_of_the_charges_tried_somewhere_in_the_gap": 6, "sites_by_unpaired_electrons": {"0": 6}, "bonds_of_the_added_Os": {"O": {"mean_number": 5.8, "mean_length_angstrom": 2.05}}, "formation_energy_in_r2scan_ev": {"mean": 12.99, "standard_deviation": 0.27, "sites": 6}}], "film": {"cells": 6, "atoms_in_a_cell": {"O": 72, "Ti": 36}, "atoms_of_all_its_cells_by_number_of_bonds_in_r2scan": {"O": {"2": 92, "3": 292, "4": 48}, "Ti": {"4": 3, "5": 57, "6": 137, "7": 19}}, "density_in_r2scan_rvv10_g_per_cm3": 3.85, "static_dielectric_constant_in_r2scan": 33.0, "electronic_dielectric_constant_in_r2scan": 5.6, "gap_in_hse06_ev": 4.24, "gap_in_r2scan_ev": 2.98, "cells_found_to_trap_one_hole_stably_with_nothing_added_in_hse06": "6 of 6", "level_of_that_hole_above_valence_edge_in_hse06_ev": {"mean": 1.12, "standard_deviation": 0.08, "sites": 6}, "cells_found_to_trap_one_electron_stably_with_nothing_added_in_hse06": "6 of 6", "level_of_that_electron_above_valence_edge_in_hse06_ev": {"mean": 3.54, "standard_deviation": 0.08, "sites": 6}}, "run_times": ["a batch of r²SCAN relaxations in our DFT code, 115 runs (108 atoms): 12 to 515 s each on 16 vCPUs (AMD EPYC).", "a batch of HSE06 relaxations in our DFT code, 46 runs (108 atoms): 39 to 834 s each on 16 vCPUs (AMD EPYC, Intel Xeon).", "a batch of HSE06 single points in our DFT code, 6 runs (108 atoms): 629 to 773 s each on 16 vCPUs (AMD EPYC)."]}